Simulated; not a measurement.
{"formula": "Cr5Rh6Sb", "space_group": "C2/m", "property": "relaxed structure and formation energy", "method": {"name": "r²SCAN", "program": "dft", "known_error": "On magnetic metals in our tests, it missed measured formation enthalpies by 0.08 eV per atom and volumes by 2% on average. Its competing phases and elements may have used any of our builds. Put on one zero, their energies agreed within 0.13 meV per atom in nine of ten, but about one magnetic run in fifty ended in another state."}, "notes": ["A learned potential took the relaxation's first steps, and DFT finished it. No distortion of lower symmetry was looked for, except any that an order of spins or orbitals brings, so the crystal may be unstable against one.", "The values with spin–orbit coupling rest on a further run, with no atom moved and the spins started along c. All the others leave it out.", "The hull is built from a list of measured and predicted phases of these elements, in the same method. Most of those were relaxed by a learned potential and then loosely by DFT, which in a few left the potential's cell as it was.", "In our tests the cohesive energies of 22 transition metals missed by 0.4 eV per atom on average, and a compound carries its elements' errors in proportion.", "The states at the Fermi level are averaged over about 0.1 eV.", "A label such as Cr1 counts that element's sites, in the structure's order.", "Our list of phases has no other structure of this formula, so none was compared.", "r²SCAN puts the magnetic metals Cr, Fe and Co too low in energy beside many of their compounds, so one that has been made can seem unstable, most of all where that element is among its competing phases. In our tests, the formation energies of CoSb, Co₂P, Zr₂Co, HfCo₂, FeGe, FeSi and Cr₃Si lay about 0.1 to 0.2 eV per atom above measured ones, but those of Pt's alloys with Cr or Fe (CrPt₃, FePt, FePt₃ and Fe₃Pt) lay about as far below.", "r²SCAN can give a metal moments that are too large, or that the real one lacks, and can choose the wrong order.", "r²SCAN's large moments on Cr made several metals' volumes over 5% too large in our tests."], "caution": "Some of these results are doubtful; see the notes after them.", "values": {"formation_energy_eV_per_atom": -0.23, "energy_above_hull_meV_per_atom": 0, "cohesive_energy_eV_per_atom": 4.62, "band_gap_eV": 0.0, "states_at_fermi_level_per_eV_per_atom": 0.73, "unenhanced_sommerfeld_coefficient_mJ_per_K2_per_mol_of_atoms": 1.73, "density_g_per_cm3": 9.77, "volume_Å3_per_atom": 14.15, "magnetic_order": "antiferromagnetic", "kind_of_order_is_decided_in_this_method": true, "net_moment_μB_per_formula_unit": 0.0, "formation_energy_with_spin_orbit_eV_per_atom": -0.226, "band_gap_with_spin_orbit_eV": 0.0, "states_at_fermi_level_with_spin_orbit_per_eV_per_atom": 0.73, "dimensions_of_bonding": 3, "is_polar": false, "nearest_neighbours_Å": {"Cr–Rh": 2.63, "Cr–Cr": 2.65, "Rh–Sb": 2.7}, "neighbours": {"Cr1": "8 Rh (4 at 2.66 and 4 at 2.68 Å), 2 Sb at 2.79 Å and 2 Cr at 2.82 Å [cuboctahedron]", "Cr2": "4 Cr (1 at 2.65, 2 at 2.79 and 1 at 2.82 Å) and 8 Rh (4 at 2.67 and 4 at 2.68 Å) [cuboctahedron]", "Cr3": "8 Rh at 2.63 to 2.75 Å, 3 Cr (1 at 2.65 and 2 at 2.79 Å) and 1 Sb at 2.90 Å [cuboctahedron]", "Rh1": "6 Cr (2 at 2.66, 2 at 2.68 and 2 at 2.75 Å), 2 Sb at 2.70 Å and 4 Rh (1 at 2.72, 2 at 2.82 and 1 at 2.86 Å) [cuboctahedron]", "Rh2": "7 Cr at 2.63 to 2.73 Å, 1 Sb at 2.70 Å and 4 Rh (1 at 2.72, 1 at 2.76 and 2 at 2.82 Å) [cuboctahedron]", "Sb": "8 Rh at 2.70 Å and 4 Cr (2 at 2.79 and 2 at 2.90 Å) [cuboctahedron]"}, "lowest_mixture_of_other_formulas": [{"formula": "CrRh", "space_group": "P4/mmm", "share_of_atoms": 0.833, "formation_energy_eV_per_atom": -0.15, "structure_is_by_analogy": true}, {"formula": "RhSb", "space_group": "Pnma", "share_of_atoms": 0.167, "formation_energy_eV_per_atom": -0.524, "structure_is_from": "the Materials Project"}], "energy_above_that_mixture_meV_per_atom": -18}, "structure": {"cell": {"a": 13.335, "b": 5.582, "c": 4.576, "beta": 94.39}, "sites": [["Cr", "2a", 0, 0, 0], ["Cr", "4i", 0.1682, 0, 0.6606], ["Cr", "4i", 0.3274, 0, 0.3488], ["Rh", "4h", 0, 0.2439, 0.5], ["Rh", "8j", 0.168, 0.2472, 0.1599], ["Sb", "2b", 0, 0.5, 0]], "relaxed_in": "r²SCAN", "before_relaxation": {"source": "a calculated one from the Alexandria database", "space_group": "Immm", "cell": {"a": 3.867, "b": 7.447, "c": 11.698}, "sites": [["Cr", "2a", 0, 0, 0], ["Cr", "4i", 0, 0, 0.3161], ["Cr", "4j", 0.5, 0, 0.1665], ["Rh", "4h", 0, 0.2607, 0.5], ["Rh", "8l", 0, 0.2476, 0.1694], ["Sb", "2d", 0.5, 0, 0.5]]}}, "notes_on_the_results": {"notes": ["The crystal's relaxation began in space group Immm with 12 atoms in the primitive cell, and didn't keep that symmetry.", "The formation energy is relative to antiferromagnetic bcc Cr, fcc Rh and rhombohedral Sb.", "Against the structure on which the magnetic orders were first compared, the lowest one's relaxation strains the crystal by up to 14.9% and shifts atoms by up to 0.10 Å."]}, "run_times": {"relaxation_and_ground_state": ["The learned potential PET-OMat, first guess at the structure, which DFT may not use (12 atoms): 8 s on 4 vCPUs (AMD EPYC).", "r²SCAN single point, 15 runs (12 atoms): from 13 s (48 k-points, spin-polarised) to 43 s (243 k-points, spin-polarised, light settings) on 4 vCPUs, summing to 7.5 min.", "r²SCAN single point, 36 runs (spin-polarised): from 9 s (12 atoms, 300 k-points, light settings) to 71 s (24 atoms, 288 k-points) on 16 vCPUs (AMD EPYC), summing to 17 min.", "r²SCAN relaxation, 10 runs (spin-polarised): from 18 s (12 atoms, 240 k-points, 4 steps) to 89 s (24 atoms, 120 k-points, 9 steps) on 16 vCPUs (AMD EPYC), summing to 6.8 min.", "r²SCAN single point with band energies (24 atoms, 288 k-points, bands at 164 k-points, spin-polarised): 1.9 min on 16 vCPUs (AMD EPYC).", "r²SCAN single point with density of states (24 atoms, 72 k-points, 576-point k-mesh for the density of states, spin-polarised): 57 s on 16 vCPUs (AMD EPYC).", "r²SCAN+SOC single point with density of states (24 atoms, 72 k-points, 576-point k-mesh for the density of states): 4.6 min on 16 vCPUs (AMD EPYC).", "Together these used 8.8 vCPU-hours."]}}